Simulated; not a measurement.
{"formula": "Sn2SiF8", "space_group": "C2/m", "property": "Seebeck coefficient against doping and temperature", "of": {"carriers": "electrons"}, "method": {"name": "Boltzmann equation at a constant relaxation time, on r²SCAN's bands with spin–orbit coupling and without rVV10", "program": "The DFT code and BoltzTraP2 26.3.1", "known_error": "In our only tests with gaps over 1 eV in r²SCAN, on three oxides and TiCoSb, whose gaps reach 2.2 eV, it fell short of all 14 measured coefficients, typically by a third."}, "notes": ["BoltzTraP2 interpolated the bands from 288 k-points that symmetry leaves distinct, and misses further points near the edges by about 1 meV.", "Each mass is that of one parabolic band with as many electrons and the same conductivity or Seebeck coefficient.", "While one sign of carrier conducts, the coefficient depends on how the relaxation time changes with energy, and not on its length. The second set of values has scattering in proportion to the density of states, which in doped crystals missed measurements by more, nearly always falling short, and sometimes had the wrong sign.", "The highest power factor is sought among the dopings of 10¹⁷ to 10²¹ per cm³ that give the coefficient the carriers' own sign, and leave the Fermi level within 0.5 eV of the gap.", "Doping only moves the Fermi level in the static crystal's bands, which is crude at 10²¹ per cm³. Phonon drag and polarons are left out, and whether the crystal can be so doped or so heated isn't calculated.", "The remaining notes are on the crystal's structure and ground state.", "The gap of a halide in r²SCAN+rVV10 is typically 25 to 35% too narrow, by our tests."], "caution": "Some of these results are doubtful; see the notes after them.", "values": {"net_doping_per_cm3": [1e+18, 1e+19, 1e+20, 1e+21], "seebeck_coefficient_microvolt_per_K": {"300 K": [-673, -475, -279, -96], "600 K": [-734, -536, -338, -138], "900 K": [-761, -563, -364, -163]}, "seebeck_coefficient_with_scattering_by_density_of_states_microvolt_per_K": {"300 K": [-630, -432, -243, -100], "600 K": [-726, -528, -331, -144], "900 K": [-760, -561, -363, -164]}, "seebeck_coefficient_by_axis_microvolt_per_K": {"best conducting": {"300 K": [-675, -476, -281, -98], "600 K": [-736, -538, -339, -140], "900 K": [-761, -562, -364, -161]}, "second": {"300 K": [-696, -498, -300, -98], "600 K": [-735, -537, -337, -130], "900 K": [-760, -562, -363, -161]}, "third": {"300 K": [-624, -426, -230, -51], "600 K": [-694, -496, -299, -118], "900 K": [-773, -575, -379, -212]}}, "conductivity_over_relaxation_time_1e18_per_ohm_m_s": {"300 K": [0.017, 0.17, 1.7, 17], "600 K": [0.016, 0.16, 1.6, 16], "900 K": [0.015, 0.15, 1.5, 15]}, "conductivity_over_relaxation_time_by_axis_1e18_per_ohm_m_s": {"best conducting": {"300 K": [0.045, 0.45, 4.5, 44], "600 K": [0.043, 0.43, 4.3, 42], "900 K": [0.041, 0.41, 4.1, 39]}, "second": {"300 K": [0.0036, 0.036, 0.37, 4.1], "600 K": [0.0038, 0.038, 0.38, 3.6], "900 K": [0.0035, 0.035, 0.35, 3.3]}, "third": {"300 K": [0.0034, 0.034, 0.32, 1.9], "600 K": [0.0022, 0.022, 0.21, 1.6], "900 K": [0.0019, 0.019, 0.19, 1.7]}}, "fermi_level_above_the_conduction_band_bottom_eV": {"300 K": [-0.14, -0.08, -0.01, 0.08], "600 K": [-0.33, -0.21, -0.08, 0.07], "900 K": [-0.53, -0.35, -0.17, 0.04]}, "conductivity_mass_in_electron_masses": {"300 K": [1.6, 1.6, 1.6, 1.7], "600 K": [1.7, 1.7, 1.7, 1.8], "900 K": [1.8, 1.8, 1.8, 1.9]}, "seebeck_mass_in_electron_masses": {"300 K": [4.0, 4.0, 4.0, 3.4], "600 K": [3.2, 3.2, 3.2, 2.7], "900 K": [2.7, 2.7, 2.6, 2.3]}, "highest_power_factor_over_relaxation_time_1e10_W_per_m_K2_s": {"300 K": 19, "600 K": 32, "900 K": 40}, "doping_at_that_power_factor_per_cm3": {"300 K": 4e+20, "600 K": 6e+20, "900 K": 8e+20}, "seebeck_coefficient_at_that_power_factor_microvolt_per_K": {"300 K": -158, "600 K": -178, "900 K": -184}, "gap_of_these_bands_eV": 4.61}, "structure": {"cell": {"a": 9.363, "b": 6.965, "c": 5.282, "beta": 105.7}, "sites": [["Sn", "4i", 0.3515, 0, 0.7142], ["Si", "2a", 0, 0, 0], ["F", "4i", 0.1092, 0, 0.7936], ["F", "4i", 0.402, 0, 0.1254], ["F", "8j", 0.1086, 0.1716, 0.1867]], "relaxed_in": "r²SCAN+rVV10", "starting_structure": "a calculated one from the Alexandria database"}, "ground_state": {"method": "r²SCAN+rVV10", "program": "dft", "energy_above_hull_meV_per_atom": 25, "magnetic_order": "none"}, "notes_on_the_results": {"notes": ["The bands have a gap of 4.61 eV, against a gap of 4.63 eV without spin–orbit coupling.", "Within 0.3 eV of their bottom, the conduction bands have minima at the zone-boundary point k = (1, 0, −0.5) (one valley). Here k is in the reciprocal axes of the conventional cell. Valleys with a barrier of under 15 meV between them count as one.", "The values without an axis are for grains of all orientations side by side. In so low a symmetry the axes are the conductivity's principal ones, which are found anew at each doping and temperature. It can conduct under 5% as well along the third as it does at best, so the coefficient there is of little use."]}, "run_times": {"this_property": ["r²SCAN single point, 2 runs (11 atoms): 7 s (60 k-points) and 19 s (256 k-points) on 4 vCPUs (AMD EPYC).", "r²SCAN single point with band energies (11 atoms, 60 k-points, bands at 118 k-points): 7 s on 16 vCPUs (AMD EPYC).", "r²SCAN single point with band energies, 2 runs (11 atoms, 60 k-points): 8 s (bands at 15 k-points) and 9 s (bands at 33 k-points) on 4 vCPUs (AMD EPYC).", "r²SCAN+SOC single point with band energies, 2 runs (11 atoms, 60 k-points): 14 s (bands at 78 k-points) and 21 s (bands at 242 k-points) on 16 vCPUs (AMD EPYC).", "BoltzTraP2, band interpolation and Boltzmann transport (11 atoms, 5 bands, 288 irreducible k-points): 4 s on 4 vCPUs (AMD EPYC).", "BoltzTraP2, band interpolation and search for valleys (11 atoms, 5 bands, 288 irreducible k-points): 2 s on 4 vCPUs (AMD EPYC).", "Together these used 14 vCPU-minutes."]}}